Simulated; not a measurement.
{"formula": "La3Pt", "space_group": "Pnma", "property": "relaxed structure and formation energy", "method": {"name": "r²SCAN", "program": "our DFT code", "known_error": "On alloys and other crystals with few anions or none in our tests, it missed measured formation enthalpies by 0.05 eV per atom and volumes by 1.5% on average. Its competing phases and elements may have used any of our builds. Put on one zero, their energies agreed within 0.13 meV per atom in nine of ten, but about one magnetic run in fifty ended in another state."}, "notes": ["A learned potential took the relaxation's first steps, and DFT finished it. No distortion of lower symmetry was looked for, except any that an order of spins or orbitals brings, so the crystal may be unstable against one.", "The values with spin–orbit coupling rest on a further run, with no atom moved. All the others leave it out. In our tests on six compounds, our DFT code and VASP differed by 0.01 eV per atom on average in the coupling's effect on the formation energy.", "The hull is built from a list of measured and predicted phases of these elements, in the same method. Most of those were relaxed by a learned potential and then loosely by DFT, which in a few left the potential's cell as it was.", "In our tests the cohesive energies of 22 transition metals missed by 0.4 eV per atom on average, and a compound carries its elements' errors in proportion.", "The states at the Fermi level are averaged over about 0.1 eV.", "A label such as La1 counts that element's sites, in the structure's order.", "The formation energy is relative to double hcp La and fcc Pt.", "Our list of phases has no other structure of this formula, so none was compared."], "values": {"formation_energy_eV_per_atom": -0.694, "energy_above_hull_meV_per_atom": 9, "cohesive_energy_eV_per_atom": 5.06, "band_gap_eV": 0.0, "states_at_fermi_level_per_eV_per_atom": 0.84, "unenhanced_sommerfeld_coefficient_mJ_per_K2_per_mol_of_atoms": 1.99, "density_g_per_cm3": 7.88, "volume_Å3_per_atom": 32.22, "magnetic_order": "none", "formation_energy_with_spin_orbit_eV_per_atom": -0.684, "band_gap_with_spin_orbit_eV": 0.0, "states_at_fermi_level_with_spin_orbit_per_eV_per_atom": 0.9, "dimensions_of_bonding": 3, "is_polar": false, "nearest_neighbours_Å": {"La–Pt": 2.94}, "neighbours": {"La1": "2 Pt at 2.94 and 3.10 Å (141° apart) and 10 La at 3.73 to 3.95 Å", "La2": "3 Pt (1 at 2.97, 1 at 3.01 and 1 at 3.65 Å, the nearest two 95° apart) and 10 La at 3.66 to 3.95 Å", "Pt": "8 La (6 at 2.94 to 3.10 and 2 at 3.65 Å)"}, "lowest_mixture_of_other_formulas": [{"formula": "La7Pt3", "space_group": "P6_3mc", "share_of_atoms": 0.833, "formation_energy_eV_per_atom": -0.844, "structure_is_from": "the Materials Project"}, {"formula": "La", "share_of_atoms": 0.167}], "energy_above_that_mixture_meV_per_atom": 9}, "structure": {"cell": {"a": 7.332, "b": 10.334, "c": 6.804}, "sites": [["La", "4c", 0.0259, 0.25, 0.1448], ["La", "8d", 0.1668, 0.0629, 0.6753], ["Pt", "4c", 0.3744, 0.25, 0.9298]], "relaxed_in": "r²SCAN", "before_relaxation": {"source": "a calculated one from the Open Quantum Materials Database", "space_group": "Pnma", "cell": {"a": 7.367, "b": 10.261, "c": 6.694}, "sites": [["La", "4c", 0.0266, 0.25, 0.1448], ["La", "8d", 0.1743, 0.0617, 0.6691], ["Pt", "4c", 0.3781, 0.25, 0.9262]]}}, "notes_on_the_results": {"notes": ["No lower state came from starting with parallel or opposed spins. The first, coarse run had moments, which died in the relaxation."]}, "run_times": {"relaxation_and_ground_state": ["The learned potential PET-MAD, first guess at the structure, which DFT may not use (16 atoms): 12 s on 4 vCPUs (Intel Xeon).", "Our DFT code, r²SCAN single point, 2 runs (16 atoms): 25 s (90 k-points, light settings) and 75 s (24 k-points, spin-polarised) on 4 vCPUs (AMD EPYC).", "Our DFT code, r²SCAN single point, 11 runs (16 atoms): from 18 s (180 k-points) to 3.3 min (90 k-points, spin-polarised, light settings) on 16 vCPUs, summing to 11 min.", "Our DFT code, r²SCAN relaxation, 2 runs (16 atoms, 90 k-points, spin-polarised, 7 steps): 3.2 to 3.5 min each on 16 vCPUs (AMD EPYC).", "Our DFT code, r²SCAN single point with band energies (16 atoms, 90 k-points, bands at 114 k-points): 32 s on 16 vCPUs (AMD EPYC).", "Our DFT code, r²SCAN single point with density of states (16 atoms, 54 k-points, 432-point k-mesh for the density of states): 31 s on 16 vCPUs (AMD EPYC).", "Our DFT code, r²SCAN+SOC single point with density of states (16 atoms, 54 k-points, 432-point k-mesh for the density of states): 2.4 min on 16 vCPUs (AMD EPYC).", "Together these used 5.7 vCPU-hours."]}}